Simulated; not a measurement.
{"formula": "Ca5Mn8O13", "space_group": "R3m", "property": "magnetic ordering temperature, exchange couplings and magnons", "method": {"name": "r²SCAN linear response, with a classical Monte Carlo", "program": "The DFT code and UppASD 6.0.2"}, "notes": ["These values belong to the calculated collinear order, which may well not be the real one, and another order would have others.", "The spins are turned slightly, with all the electrons free to relax, and the energy is mapped on E = −Σ J e·e over pairs of unit vectors, so a positive J favours parallel spins.", "The response leaves out the U with which the crystal was relaxed.", "The model leaves out anisotropy, which can hold a collinear order against a small gain.", "The Curie–Weiss temperature is much rougher than an ordering temperature, and can have the wrong sign where couplings compete.", "A coupling's neighbours are the number of such pairs that an atom of its first site has, on average.", "With the same couplings, quantum spins S would have mean-field and Curie–Weiss temperatures (S + 1)/S times as large as these classical ones.", "An element's sites are numbered as they come in the structure.", "The remaining notes are on the crystal's structure and ground state.", "In our tests on oxides of divalent Mn or Ni, the gap in r²SCAN with a U was mostly too narrow, by up to 1.8 eV.", "r²SCAN+U can choose the wrong magnetic order, or give one to a crystal that really has none."], "caution": "Some of these results are doubtful; see the notes after them.", "structure": {"cell": {"a": 3.256, "c": 101.618}, "sites": [["Ca", "3a", 0, 0, 0], ["Ca", "3a", 0, 0, 0.0764], ["Ca", "3a", 0, 0, 0.1564], ["Ca", "3a", 0, 0, 0.4618], ["Ca", "3a", 0, 0, 0.8509], ["Mn", "3a", 0, 0, 0.2345], ["Mn", "3a", 0, 0, 0.3073], ["Mn", "3a", 0, 0, 0.3836], ["Mn", "3a", 0, 0, 0.5436], ["Mn", "3a", 0, 0, 0.6164], ["Mn", "3a", 0, 0, 0.6927], ["Mn", "3a", 0, 0, 0.7691], ["Mn", "3a", 0, 0, 0.9254], ["O", "3a", 0, 0, 0.0382], ["O", "3a", 0, 0, 0.1148], ["O", "3a", 0, 0, 0.1979], ["O", "3a", 0, 0, 0.2709], ["O", "3a", 0, 0, 0.347], ["O", "3a", 0, 0, 0.4234], ["O", "3a", 0, 0, 0.5036], ["O", "3a", 0, 0, 0.58], ["O", "3a", 0, 0, 0.653], ["O", "3a", 0, 0, 0.7293], ["O", "3a", 0, 0, 0.8091], ["O", "3a", 0, 0, 0.8891], ["O", "3a", 0, 0, 0.9618]], "relaxed_in": "r²SCAN+U (U = 1.7 eV on Mn)", "starting_structure": "a calculated one from the Materials Project"}, "values": {"curie_temperature_K": null, "mean_field_temperature_K": null, "curie_weiss_temperature_K": -355, "model_keeps_the_order": false, "magnon_bandwidth_meV": null, "mean_spins_with_what_they_induce_μB": {"Mn1": 4.91, "Mn2": 4.95, "Mn3": 4.95, "Mn4": 4.95, "Mn5": 4.91, "Mn6": 4.95, "Mn7": 5.0, "Mn8": 4.91}, "chief_couplings": [{"pair": "Mn3–Mn6", "distance_Å": 3.1, "neighbours": 3, "spins": "opposed", "J_meV": -10.8}, {"pair": "Mn3–Mn6", "distance_Å": 4.49, "neighbours": 3, "spins": "opposed", "J_meV": -8.3}, {"pair": "Mn1–Mn4", "distance_Å": 3.1, "neighbours": 3, "spins": "opposed", "J_meV": -10.1}, {"pair": "Mn1–Mn4", "distance_Å": 4.49, "neighbours": 3, "spins": "opposed", "J_meV": -8.2}, {"pair": "Mn2–Mn5", "distance_Å": 3.1, "neighbours": 3, "spins": "opposed", "J_meV": -10.1}, {"pair": "Mn1–Mn8", "distance_Å": 3.1, "neighbours": 3, "spins": "opposed", "J_meV": -9.4}, {"pair": "Mn5–Mn8", "distance_Å": 3.1, "neighbours": 3, "spins": "opposed", "J_meV": -9.4}, {"pair": "Mn1–Mn1", "distance_Å": 3.26, "neighbours": 6, "spins": "parallel", "J_meV": -2.6}, {"pair": "Mn7–Mn7", "distance_Å": 3.26, "neighbours": 6, "spins": "parallel", "J_meV": -5.5}, {"pair": "Mn3–Mn7", "distance_Å": 6.5, "neighbours": 3, "spins": "opposed", "J_meV": -0.13}, {"pair": "Mn2–Mn6", "distance_Å": 6.5, "neighbours": 3, "spins": "opposed", "J_meV": -0.12}]}, "ground_state": {"method": "r²SCAN+U", "program": "dft", "energy_above_hull_meV_per_atom": 24, "magnetic_order": "ferrimagnetic", "kind_of_order_is_decided_in_this_method": false}, "notes_on_the_results": {"notes": ["In this calculation it is an insulator. The moments on O2 (0.17 μB), O3 (0.17 μB), O5 (0.17 μB), O6 (0.17 μB), O9 (0.17 μB) and O10 (0.17 μB) count as induced, and not as spins. Induced moments are by Hirshfeld's partitioning.", "All of one atom's couplings add up to: Mn1 +92.0, Mn2 +32.5, Mn3 +35.5, Mn4 +31.6, Mn5 +92.0, Mn6 +35.4, Mn7 −31.8, Mn8 +89.0 meV. In such a sum each counts as positive where it favours this order. The model fades them out between 7 and 14 Å, and each sum is of the faded ones, though the chief couplings are given whole. Couplings that aren't listed change these sums markedly. In the model, parallel spins lie 70 meV per spin above this order, with the structure held.", "Cooled in UppASD, the model ends in a spiral or canted state, 3.0 meV per spin below this order. That gain is 11.2% of the cooled state's energy. In that state the Mn7–Mn7 pairs at 3.26 Å that are parallel in this order have a mean cosine of −0.50, and the Mn3–Mn7 pairs at 6.50 Å that are opposed in this order have a mean cosine of −0.02.", "In a classical Monte Carlo (UppASD) the cooled state orders at 201 K, against 292 K in mean field. Since that state isn't the collinear order that was calculated, neither of its temperatures is given as a value. In one direction its order has next to no stiffness, since its layers or chains are hardly coupled or since couplings cancel, and a lone layer or chain of such spins never quite orders. So the Monte Carlo's figure is only an estimate: the temperature at which the order spreads across the finite sample that was simulated, or across one of its layers. Whether and where the real crystal orders would depend on its anisotropy and on quantum fluctuations, which are left out.", "The response is on a k-mesh of 100 points, with a smearing of 0.05 eV.", "For Cr, Mn, Fe and Ni, r²SCAN's couplings are usually too strong (judging by Alaei et al., arXiv:2504.15764). Classical spins order too low, which partly hides that in the temperature.", "The remaining notes are on the crystal's structure and ground state.", "The magnetic order is undecided, since the lowest states are too close to rank with confidence. Its opposed Mn moments are equal, as in an antiferromagnet, and it counts as ferrimagnetic only because no symmetry relates their sites."]}, "run_times": {"this_property": ["r²SCAN single point (26 atoms, 64 k-points, spin-polarised, light settings): 32 s on 4 vCPUs (AMD EPYC).", "r²SCAN single point with exchange couplings (26 atoms, 100 k-points, spin-polarised): 18 min on 16 vCPUs (Intel Xeon).", "UppASD, classical Heisenberg Monte Carlo temperature scan with the model's ground state (8 spins and 1,253 couplings per cell, supercells of some thousands of spins): 13 min on 2 vCPUs (AMD EPYC).", "Together these used 5.2 vCPU-hours."]}}